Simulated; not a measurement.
{"formula": "AgBS2", "space_group": "R3c", "property": "electronic permittivity and Born charges", "method": {"name": "HSE06 perturbation theory, with the ions held, on the structure from r²SCAN", "program": "dft", "known_error": "In our tests of HSE06 on 19 crystals without moments, the electronic permittivity was typically 2% from the measured one, and at worst 35% too low."}, "notes": ["The indices and the reflectance, at normal incidence, hold well below the gap and above the vibrations, and the polarisability is by Clausius and Mossotti's relation. A single permittivity is a mean over directions, and the single index and the reflectance follow from the mean electronic permittivity. The principal indices are listed lowest first, and the birefringence is their spread.", "Tensors have x along a and y in the plane of a and b, and a Born tensor is that of the atom at its site's listed position, with a row for each direction of the field. An element's sites are numbered in the structure's order.", "The structure's stability wasn't tested in HSE06.", "The remaining notes are on the crystal's structure and ground state.", "r²SCAN puts Cu's and Ag's filled d levels too high, so such a compound's gap is typically 0.6 to 1.1 eV too narrow, and can close."], "caution": "The crystal's structure or ground state is in some doubt; see the notes after the results.", "values": {"electronic_permittivity": 4.68, "refractive_index": 2.16, "principal_refractive_indices": [1.927, 2.274, 2.274], "birefringence": 0.346, "reflectance_below_the_gap": 0.135, "electronic_polarisability_Å3_per_formula_unit": 11.2, "electronic_permittivity_tensor": [[5.17, 0, 0], [0, 5.17, 0], [0, 0, 3.71]], "born_charges_e": [{"site": "Ag", "mean": 1.03, "tensor": [[0.98, 0.49, 0.29], [0.39, 1.15, -0.16], [0.22, -0.12, 0.95]]}, {"site": "B", "mean": 1.49, "tensor": [[1.72, -0.33, -0.05], [-0.4, 2.59, 0.16], [0.02, -0.01, 0.18]]}, {"site": "S1", "mean": -1.45, "tensor": [[-1.24, 0.3, -0.05], [0.43, -2.25, 0.02], [0.02, 0.08, -0.88]]}, {"site": "S2", "mean": -1.07, "tensor": [[-0.76, 0.26, -0.05], [0.28, -2.19, -0.03], [-0.02, 0.07, -0.25]]}]}, "structure": {"cell": {"a": 15.517, "c": 7.322}, "sites": [["Ag", "18b", 0.0131, 0.4686, 0], ["B", "18b", 0.021, 0.1208, 0.6265], ["S", "18b", 0.0429, 0.2461, 0.6417], ["S", "18b", 0.131, 0.0229, 0.1217]], "relaxed_in": "r²SCAN", "starting_structure": "a guess, made by putting other elements into another crystal's structure, and relaxing or resizing it with learned potentials"}, "ground_state": {"method": "r²SCAN", "program": "dft", "energy_above_hull_meV_per_atom": 0, "magnetic_order": "none"}, "notes_on_the_results": {"notes": ["The remaining notes are on the crystal's structure and ground state.", "Only estimates put some other structures of this formula higher, so one may still be lower. They rest partly on stored DFT results in the DFT code's r²SCAN+rVV10, shifted by a fit to the scale of the DFT code's r²SCAN, and partly on a structure that a learned potential relaxed, and DFT didn't."]}, "run_times": {"this_property": ["HSE06 single point (24 atoms, 3×3×3 k-mesh): 55 s on 16 vCPUs (AMD EPYC).", "HSE06 DFPT permittivity and Born charges with their ground state (24 atoms, 3×3×3 k-mesh): 8.9 min on 32 vCPUs (AMD EPYC).", "Together these used 5.0 vCPU-hours."]}}